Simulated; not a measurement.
{"series": "A metal's adatom takes a ligand from the terrace and desorbs (the metal and its face: Ir on Ir(111); the element that it takes: F; the atoms of that element that it already has: 4; its other ligands, which are O atoms: 0)", "what_changes": "the atoms of that element on the cell's terrace", "about": "These values are gathered from the members' own records, and the series may have further members that aren't given here. A pair of members is compared in the methods that have both. The methods disagree on it if two put it in opposite orders, each by more than any stated margin, and it's otherwise too close to tell if one is within that margin. Signs are counted likewise. A percentage is null where the mean size is within the margin. Agreement between methods doesn't show that they're right.", "quantities": [{"quantity": "the barrier to the ligand's uptake, from the lowest earlier minimum, in eV", "methods_and_checks": ["Plane-wave PAW DFT on slabs in the DFT code, with no zero-point terms. A learned potential proposed the structures, r²SCAN+rVV10 converged them, and any other method is a single point on those. This sort of step hasn't been checked against measurements. In a related check of 14 measured bonds of H, O, Cl and I atoms to metals, r²SCAN+rVV10 overbound by a mean 12% (28% in the four with a halogen), where RPBE erred by 5%. RPBE has no dispersion term, so can put a state that dispersion binds, as it does a large adsorbed molecule, far too high. The methods' agreement is therefore also counted without it. Each member's path starts from just one arrangement. So a difference of several tenths of an eV, or as much as a barrier itself, may only reflect the side from which the ligand comes, or a missed path."], "members": [{"member": "1", "note": "Another ligand's bond also changes on the way, so the path isn't that of this uptake alone. It counts from a form of the surface 0.11 eV below the prepared one."}, {"member": "4", "note": "Its own record lists a doubt. It counts from a form of the surface 0.14 eV below the prepared one. Its path ends 0.21 eV above the lowest adsorbed product found. ", "rev-vdW-DF2": 0.82, "RPBE": 0.65}, {"member": "9", "note": "Its own record lists a doubt. It counts from a form of the surface 0.24 eV below the prepared one. The barrier counts from before a move of 2.5 Å to the path's start, whose own saddle wasn't located. Its path ends 0.22 eV above the lowest adsorbed product found. ", "r²SCAN+rVV10": 0.79, "rev-vdW-DF2": 0.82, "RPBE": 1.0}]}, {"quantity": "the reaction energy of the ligand's uptake, to the lowest adsorbed product found, in eV", "methods_and_checks": ["Plane-wave PAW DFT on slabs in the DFT code, with no zero-point terms. A learned potential proposed the structures, r²SCAN+rVV10 converged them, and any other method is a single point on those. This sort of step hasn't been checked against measurements. In a related check of 14 measured bonds of H, O, Cl and I atoms to metals, r²SCAN+rVV10 overbound by a mean 12% (28% in the four with a halogen), where RPBE erred by 5%. RPBE has no dispersion term, so can put a state that dispersion binds, as it does a large adsorbed molecule, far too high. The methods' agreement is therefore also counted without it."], "members": [{"member": "1", "note": "Its own record lists a doubt. It counts from a form of the surface 0.11 eV below the prepared one.", "r²SCAN+rVV10": 0.23, "rev-vdW-DF2": 0.26, "RPBE": 0.42}, {"member": "4", "note": "Its own record lists a doubt. It counts from a form of the surface 0.14 eV below the prepared one.", "r²SCAN+rVV10": 0.21, "rev-vdW-DF2": 0.23, "RPBE": 0.18}, {"member": "9", "note": "Its own record lists a doubt. It counts from a form of the surface 0.24 eV below the prepared one.", "r²SCAN+rVV10": 0.4, "rev-vdW-DF2": 0.42, "RPBE": 0.56}], "agreement": {"margin": 0.03, "all methods but RPBE": {"on_each_member's_sign": {"agree": 3, "disagree": 0}, "on_each_pair's_order": {"agree": 2, "disagree": 0, "too_close_to_tell": 1}}, "all methods": {"on_each_member's_sign": {"agree": 3, "disagree": 0}, "on_each_pair's_order": {"agree": 2, "disagree": 0, "too_close_to_tell": 1}}, "rev-vdW-DF2 against r²SCAN+rVV10": {"on_each_member's_sign": {"agree": 3, "disagree": 0}, "on_each_pair's_order": {"agree": 2, "disagree": 0, "too_close_to_tell": 1}, "mean_difference": 0.0233, "mean_absolute_difference_as_percent_of_the_mean_size": 8.3, "mean_absolute_difference_in_changes_between_members_as_percent_of_their_mean_size": 5.3}, "RPBE against r²SCAN+rVV10": {"on_each_member's_sign": {"agree": 3, "disagree": 0}, "on_each_pair's_order": {"agree": 2, "disagree": 0, "too_close_to_tell": 1}, "mean_difference": 0.107, "mean_absolute_difference_as_percent_of_the_mean_size": 45.2, "mean_absolute_difference_in_changes_between_members_as_percent_of_their_mean_size": 115.8}}}, {"quantity": "the desorption energy of the lowest adsorbed product found, in eV", "methods_and_checks": ["Plane-wave PAW DFT on slabs in the DFT code, with no zero-point terms. A learned potential proposed the structures, r²SCAN+rVV10 converged them, and any other method is a single point on those. This sort of step hasn't been checked against measurements. In a related check of 14 measured bonds of H, O, Cl and I atoms to metals, r²SCAN+rVV10 overbound by a mean 12% (28% in the four with a halogen), where RPBE erred by 5%. RPBE has no dispersion term, so can put a state that dispersion binds, as it does a large adsorbed molecule, far too high. The methods' agreement is therefore also counted without it."], "members": [{"member": "1", "note": "Its own record lists a doubt.", "r²SCAN+rVV10": 4.09, "rev-vdW-DF2": 3.45, "RPBE": 1.91}, {"member": "4", "note": "Its own record lists a doubt.", "r²SCAN+rVV10": 3.97, "rev-vdW-DF2": 3.29, "RPBE": 1.6}, {"member": "9", "note": "Its own record lists a doubt.", "r²SCAN+rVV10": 3.82, "rev-vdW-DF2": 3.12, "RPBE": 1.28}], "agreement": {"margin": 0.03, "all methods but RPBE": {"on_each_member's_sign": {"agree": 3, "disagree": 0}, "on_each_pair's_order": {"agree": 3, "disagree": 0}}, "all methods": {"on_each_member's_sign": {"agree": 3, "disagree": 0}, "on_each_pair's_order": {"agree": 3, "disagree": 0}}, "rev-vdW-DF2 against r²SCAN+rVV10": {"on_each_member's_sign": {"agree": 3, "disagree": 0}, "on_each_pair's_order": {"agree": 3, "disagree": 0}, "mean_difference": -0.673, "mean_absolute_difference_as_percent_of_the_mean_size": 17.0, "mean_absolute_difference_in_changes_between_members_as_percent_of_their_mean_size": 22.2}, "RPBE against r²SCAN+rVV10": {"on_each_member's_sign": {"agree": 3, "disagree": 0}, "on_each_pair's_order": {"agree": 3, "disagree": 0}, "mean_difference": -2.36, "mean_absolute_difference_as_percent_of_the_mean_size": 59.7, "mean_absolute_difference_in_changes_between_members_as_percent_of_their_mean_size": 133.3}}}, {"quantity": "the reaction energy, to the product in the gas, in eV", "methods_and_checks": ["Plane-wave PAW DFT on slabs in the DFT code, with no zero-point terms. A learned potential proposed the structures, r²SCAN+rVV10 converged them, and any other method is a single point on those. This sort of step hasn't been checked against measurements. In a related check of 14 measured bonds of H, O, Cl and I atoms to metals, r²SCAN+rVV10 overbound by a mean 12% (28% in the four with a halogen), where RPBE erred by 5%. RPBE has no dispersion term, so can put a state that dispersion binds, as it does a large adsorbed molecule, far too high. The methods' agreement is therefore also counted without it."], "members": [{"member": "1", "note": "Its own record lists a doubt. It counts from a form of the surface 0.11 eV below the prepared one.", "r²SCAN+rVV10": 4.31, "rev-vdW-DF2": 3.71, "RPBE": 2.33}, {"member": "4", "note": "Its own record lists a doubt. It counts from a form of the surface 0.14 eV below the prepared one.", "r²SCAN+rVV10": 4.18, "rev-vdW-DF2": 3.52, "RPBE": 1.79}, {"member": "9", "note": "Its own record lists a doubt. It counts from a form of the surface 0.24 eV below the prepared one.", "r²SCAN+rVV10": 4.22, "rev-vdW-DF2": 3.54, "RPBE": 1.84}], "agreement": {"margin": 0.03, "all methods but RPBE": {"on_each_member's_sign": {"agree": 3, "disagree": 0}, "on_each_pair's_order": {"agree": 2, "disagree": 0, "too_close_to_tell": 1}}, "all methods": {"on_each_member's_sign": {"agree": 3, "disagree": 0}, "on_each_pair's_order": {"agree": 2, "disagree": 0, "too_close_to_tell": 1}}, "rev-vdW-DF2 against r²SCAN+rVV10": {"on_each_member's_sign": {"agree": 3, "disagree": 0}, "on_each_pair's_order": {"agree": 2, "disagree": 0, "too_close_to_tell": 1}, "mean_difference": -0.647, "mean_absolute_difference_as_percent_of_the_mean_size": 15.3, "mean_absolute_difference_in_changes_between_members_as_percent_of_their_mean_size": 61.5}, "RPBE against r²SCAN+rVV10": {"on_each_member's_sign": {"agree": 3, "disagree": 0}, "on_each_pair's_order": {"agree": 3, "disagree": 0}, "mean_difference": -2.25, "mean_absolute_difference_as_percent_of_the_mean_size": 53.1, "mean_absolute_difference_in_changes_between_members_as_percent_of_their_mean_size": 315.4}}}]}